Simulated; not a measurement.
{"formula": "TlCrSn2Cl8", "space_group": "P-1", "property": "effective masses", "method": {"name": "r²SCAN+U+rVV10 without spin–orbit coupling or phonons, as the bare bands' conductivity masses, averaged over each edge's carriers at 300 K", "program": "The DFT code and BoltzTraP2 26.3.1"}, "notes": ["A carrier's mass is the harmonic mean over directions.", "The distance to the next band is the least at one k-point, among the states within 0.1 eV of the edge.", "A density-of-states mass is that of one band with both spins which would hold as many carriers.", "The moments are held in their order, which a real crystal may have lost at 300 K. Another order, even of nearly the same energy, can halve or double a heavy mass.", "These masses can depend strongly on the U, and with the same U two codes differed by a quarter in one of our tests. Real carriers in such a crystal may hop as small polarons, which are left out.", "Coordinates of k are in the reciprocal axes of the conventional cell.", "The remaining notes are on the crystal's structure and ground state.", "In our tests on five chlorides and bromides, the gap in r²SCAN with a U was up to 1.5 eV too narrow.", "r²SCAN+U+rVV10 can choose the wrong magnetic order, or give one to a crystal that really has none."], "caution": "Some of these results are doubtful; see the notes after them.", "structure": {"cell": {"a": 6.42, "b": 6.462, "c": 8.219, "alpha": 90.03, "beta": 109.39, "gamma": 98.81}, "sites": [["Tl", "1a", 0, 0, 0], ["Cr", "1b", 0, 0, 0.5], ["Sn", "2i", 0.3553, 0.4646, 0.7277], ["Cl", "2i", 0.1008, 0.7152, 0.3851], ["Cl", "2i", 0.2106, 0.2256, 0.3688], ["Cl", "2i", 0.2526, 0.5517, 0.9988], ["Cl", "2i", 0.3244, 0.0405, 0.7559]], "relaxed_in": "r²SCAN+U+rVV10 (U = 1 eV on Cr)", "starting_structure": "a calculated one from the Alexandria database"}, "values": {"electron_mass_mₑ": 3.2, "electron_masses_by_direction_mₑ": {"at 5° from [101]": 1.4, "at 2° from the normal to the ac plane": 7.9, "at 10° from [10−1]": 12}, "electron_density_of_states_mass_mₑ": 3.0, "effective_density_of_conduction_states_at_300_K_per_cm3": 1.3e+20, "conduction_bottom_at": "zone-boundary point k = (0.5, 0, −0.5)", "distance_to_the_next_conduction_band_of_its_spin_eV": 0.09, "distance_to_the_conduction_bottom_of_the_other_spin_eV": 1.02, "hole_mass_mₑ": 1.6, "hole_masses_by_direction_mₑ": {"at 18° from [111]": 0.72, "at 23° from [01−1]": 2.4, "at 20° from a": 11}, "hole_density_of_states_mass_mₑ": 2.1, "effective_density_of_valence_states_at_300_K_per_cm3": 7.6e+19, "valence_top_at": "zone-boundary point k = (0, 0.5, −0.5)", "distance_to_the_next_valence_band_of_its_spin_eV": 0.26, "distance_to_the_valence_top_of_the_other_spin_eV": 0.01}, "ground_state": {"method": "r²SCAN+U+rVV10", "program": "dft", "energy_above_hull_meV_per_atom": 35, "magnetic_order": "ferromagnetic", "kind_of_order_is_decided_in_this_method": false}, "notes_on_the_results": {"notes": ["The remaining notes are on the crystal's structure and ground state.", "The crystal's relaxation moved far from the starting structure.", "The magnetic order is undecided, since the lowest states are too close to rank with confidence.", "The gap depends on the order: in r²SCAN+U+rVV10 and on the same k-points, another state, with opposed spins and no net moment, has a gap that is 0.08 eV wider."], "on_the_method": {"known_error": "We have no test on magnets or on bands as narrow as its electrons', whose masses depend strongly on the functional and the U, and whose real carriers often hop as small polarons."}}, "run_times": {"this_property": ["r²SCAN+U+rVV10 single point with band energies, 6 runs (12 atoms, 144 k-points, spin-polarised): from 23 s (bands at 1 k-point) to 76 s (bands at 320 k-points) on 16 vCPUs (Intel Xeon), summing to 5.4 min.", "BoltzTraP2, band interpolation and Boltzmann transport (12 atoms, 6 bands, 626 irreducible k-points): 13 s on 4 vCPUs (AMD EPYC).", "Together these used 87 vCPU-minutes."]}}